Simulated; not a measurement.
{"formula": "KLi2VS4", "space_group": "Ama2", "property": "electric field gradients and quadrupole couplings", "method": {"name": "r²SCAN+rVV10", "program": "dft", "known_error": "In our tests on 74 crystals, 83 quadrupole couplings of various elements lay typically 10% from the measured ones, and within 25% four times in five, though small ones can be far off."}, "notes": ["The gradients are for atoms at rest. Vzz is the tensor's principal value of largest size. A coupling is the size of eQVzz/h, for the isotope's tabulated quadrupole moment Q (Stone, IAEA, INDC(NDS)-0833, 2021). A site's number counts its element's sites in the structure's order.", "The remaining notes are on the crystal's structure and ground state.", "The gap in r²SCAN+rVV10 is typically 20 to 30% too narrow, by our tests."], "caution": "Some of these results are doubtful; see the notes after them.", "structure": {"cell": {"a": 7.279, "b": 18.375, "c": 5.731}, "sites": [["K", "4b", 0.25, 0.1875, 0], ["Li", "4a", 0, 0, 0.2988], ["Li", "4b", 0.25, 0.3908, 0.233], ["V", "4b", 0.25, 0.3793, 0.7329], ["S", "4b", 0.25, 0.2896, 0.5009], ["S", "4b", 0.25, 0.4796, 0.5341], ["S", "8c", 0.0099, 0.3776, 0.9513]], "relaxed_in": "r²SCAN+rVV10", "starting_structure": "a guess, made by putting other elements into another crystal's structure, and relaxing or resizing it with learned potentials"}, "values": {"sites": {"K": {"Vzz_1e21_V_per_m2": -1.04, "asymmetry": 0.99, "isotope": "39K", "quadrupole_coupling_size_MHz": 1.51, "highest_NQR_line_MHz": 0.869}, "Li1": {"Vzz_1e21_V_per_m2": -0.075, "asymmetry": 0.37, "isotope": "7Li", "quadrupole_coupling_size_MHz": 0.073, "highest_NQR_line_MHz": 0.037}, "Li2": {"Vzz_1e21_V_per_m2": -0.054, "asymmetry": 0.41, "isotope": "7Li", "quadrupole_coupling_size_MHz": 0.052, "highest_NQR_line_MHz": 0.027}, "V": {"Vzz_1e21_V_per_m2": -1.32, "asymmetry": 0.8, "Vzz_axis": "towards a neighbouring S", "isotope": "51V", "quadrupole_coupling_size_MHz": 1.66, "highest_NQR_line_MHz": 0.331}, "S1": {"Vzz_1e21_V_per_m2": 0.87, "asymmetry": 0.18, "isotope": "33S", "quadrupole_coupling_size_MHz": 1.46, "highest_NQR_line_MHz": 0.732}, "S2": {"Vzz_1e21_V_per_m2": 1.87, "asymmetry": 0.11, "isotope": "33S", "quadrupole_coupling_size_MHz": 3.13, "highest_NQR_line_MHz": 1.57}, "S3": {"Vzz_1e21_V_per_m2": -1.32, "asymmetry": 0.73, "isotope": "33S", "quadrupole_coupling_size_MHz": 2.22, "highest_NQR_line_MHz": 1.2}}}, "ground_state": {"method": "r²SCAN+rVV10", "program": "dft", "energy_above_hull_meV_per_atom": 19, "magnetic_order": "none"}, "notes_on_the_results": {"notes": ["By Löwdin's projections, V's d orbitals hold 3.77 electrons, and dxy + dx²−y² − (dxz + dyz)/2 − dz² is −0.06, with z along the axis of Vzz. These counts move charge from anions to cations, so they compare only between sites with like neighbours, and to about 0.03 electron. A positive imbalance makes Vzz more positive, but uneven p orbitals, which aren't counted, often outweigh it.", "Where the asymmetry is near 1, Vzz's sign and axis say little."]}, "run_times": {"this_property": ["r²SCAN+rVV10 single point with electric field gradients (16 atoms, 120 k-points): 17 s on 16 vCPUs (Intel Xeon).", "r²SCAN+rVV10 single point (16 atoms, 120 k-points): 27 s on 16 vCPUs (Intel Xeon).", "Together these used 12 vCPU-minutes."]}}